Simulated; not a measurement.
{"formula": "AcScGeO5", "space_group": "C2/c", "property": "relaxed structure and formation energy", "method": {"name": "r²SCAN", "program": "dft", "known_error": "On oxides and halides in our tests, it missed measured formation enthalpies by 0.07 eV per atom and volumes by 1% on average."}, "notes": ["A learned potential took the relaxation's first steps, and DFT finished it. No distortion of lower symmetry was looked for, except any that an order of spins or orbitals brings, so the crystal may be unstable against one.", "The values with spin–orbit coupling rest on a further run, with no atom moved. All the others leave it out.", "The hull is built from a list of measured and predicted phases of these elements, in the same method. Most of those were relaxed by a learned potential and then loosely by DFT, which in a few left the potential's cell as it was.", "In our tests the cohesive energies of 22 transition metals missed by 0.4 eV per atom on average, and a compound carries its elements' errors in proportion.", "A label such as O1 counts that element's sites, in the structure's order.", "Our list of phases has no other structure of this formula, so none was compared.", "Actinium has no stable isotope, so this crystal is radioactive.", "The gap in r²SCAN is typically 20 to 30% too narrow, by our tests."], "structure": {"cell": {"a": 6.94, "b": 9.473, "c": 7.313, "beta": 110.94}, "sites": [["Sc", "4a", 0, 0, 0], ["Ac", "4e", 0, 0.3306, 0.25], ["Ge", "4e", 0, 0.6823, 0.25], ["O", "4e", 0, 0.0804, 0.25], ["O", "8f", 0.1075, 0.2105, 0.6139], ["O", "8f", 0.1758, 0.43, 0.9235]], "relaxed_in": "r²SCAN", "before_relaxation": {"source": "a calculated one from the Alexandria database", "space_group": "C2/c", "cell": {"a": 7.011, "b": 9.533, "c": 7.38, "beta": 111.19}, "sites": [["Sc", "4a", 0, 0, 0], ["Ac", "4e", 0, 0.3295, 0.25], ["Ge", "4e", 0, 0.6808, 0.25], ["O", "4e", 0, 0.0802, 0.25], ["O", "8f", 0.1075, 0.2115, 0.6132], ["O", "8f", 0.1761, 0.4328, 0.923]]}}, "values": {"formation_energy_eV_per_atom": -3.127, "energy_above_hull_meV_per_atom": 14, "cohesive_energy_eV_per_atom": 6.33, "band_gap_eV": 4.25, "gap_is_direct": true, "least_direct_gap_eV": 4.25, "density_g_per_cm3": 6.28, "volume_Å3_per_atom": 14.03, "magnetic_order": "none", "formation_energy_with_spin_orbit_eV_per_atom": -3.125, "band_gap_with_spin_orbit_eV": 4.25, "least_direct_gap_with_spin_orbit_eV": 4.25, "dimensions_of_bonding": 3, "is_polar": false, "nearest_neighbours_Å": {"Ge–O": 1.76, "Sc–O": 1.98, "Ac–O": 2.37}, "neighbours": {"Sc": "6 O (2 at 1.98, 2 at 2.19 and 2 at 2.22 Å) [ScO₆ octahedron, uneven bonds, angles 84 to 96°]", "Ac": "9 O (7 at 2.37 to 2.74 and 2 at 3.19 Å)", "Ge": "4 O (2 at 1.76 and 2 at 1.77 Å) [GeO₄ tetrahedron, angles 105 to 115°]", "O1": "2 Sc at 1.98 Å (135° apart) and 1 Ac at 2.37 Å", "O2": "1 Ge at 1.76 Å, 1 Sc at 2.19 Å (Ge–O–Sc 126°) and 2 Ac at 2.57 and 2.74 Å", "O3": "1 Ge at 1.77 Å, 1 Sc at 2.22 Å (Ge–O–Sc 138°) and 2 Ac at 2.67 and 3.19 Å"}, "shortest_distances_of_other_pairs_Å": {"Ac–Ge": 3.33, "Sc–Ge": 3.52, "Sc–Ac": 3.63, "Sc–Sc": 3.66}, "lowest_mixture_of_other_formulas": [{"formula": "Ac2Ge2O7", "space_group": "P1", "share_of_atoms": 0.688, "formation_energy_eV_per_atom": -2.816, "structure_is_by_analogy": true}, {"formula": "Sc2O3", "space_group": "Ia-3", "share_of_atoms": 0.312, "formation_energy_eV_per_atom": -3.857, "structure_is_from": "the Materials Project"}], "energy_above_that_mixture_meV_per_atom": 14}, "notes_on_the_results": {"notes": ["Through its 6 O, Sc shares edges with 4 Ac, and corners with 2 Sc (Sc–O–Sc 135°), 2 Ac and 4 Ge. Through its 9 O, Ac shares edges with 4 Sc, 4 Ac and 3 Ge, and corners with 2 Sc and 2 Ge. Through its 4 O, Ge shares edges with 3 Ac, and corners with 4 Sc and 2 Ac.", "The formation energy is relative to hcp Sc (ferromagnetic in r²SCAN, unlike the real metal; the moments lower that metal by about 40 meV per Sc atom), fcc Ac, diamond Ge and O₂ molecules.", "No moments survive from a start with parallel spins.", "The band gap is direct, at Γ."]}, "run_times": {"relaxation_and_ground_state": ["The learned potential PET-MAD, first guess at the structure, which DFT may not use (16 atoms): 15 s on 4 vCPUs (AMD EPYC).", "r²SCAN single point, 2 runs (16 atoms): 7 s (30 k-points) and 25 s (45 k-points, spin-polarised) on 4 vCPUs (AMD EPYC).", "r²SCAN single point (16 atoms, 175 k-points): 13 s on 16 vCPUs (Intel Xeon).", "r²SCAN relaxation (16 atoms, 45 k-points, 8 steps): 20 s on 16 vCPUs (AMD EPYC).", "r²SCAN single point with band energies (16 atoms, 45 k-points, bands at 106 k-points): 15 s on 16 vCPUs (Intel Xeon).", "r²SCAN single point with band energies (16 atoms, 45 k-points, bands at 5 k-points): 10 s on 4 vCPUs (AMD EPYC).", "r²SCAN+SOC single point with band energies (16 atoms, 30 k-points, bands at 11 k-points): 26 s on 16 vCPUs (AMD EPYC).", "Together these used 24 vCPU-minutes."]}}